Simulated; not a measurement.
{"what": "The passage of one Cd atom through monolayer 1T-SnS₂ with no defect.", "series": ["Metals through monolayer 1T-SnS₂ with no defect (the metal changes)", "Cd through openings in monolayer 1T-SnS₂ (the opening changes)", "Cd through sheets with no defect (the sheet changes)"], "method": "Plane-wave PAW DFT in our DFT code, with a smooth cutoff about 390 eV, Gaussian smearing of 0.01 eV, a dipole correction and a search for lower electronic states at each minimum and top. Structures, and every value that names no other method, are from r²SCAN+rVV10 on Γ alone, at its own lattice constant. The values of HSE06+rVV10, rev-vdW-DF2, RPBE are single points at those structures, and not their own minima or saddles. HSE06's rVV10 has our DFT code's own fitted damping. RPBE has no dispersion. Each value under energies includes the change that r²SCAN+rVV10 gave on a Γ-centred 3×3 k-mesh. The periodic cell is neutral, with one guest, and the sheet free-standing, with no substrate, metal film or field. Energies are static, with no zero-point or thermal terms, and with collinear spin and no spin–orbit coupling.", "search": "The learned potential PET-MAD-S 1.6 proposed the structures: it dropped the atom on up to ten spots of each face (or of one, where they're alike) and put it at 16 random places in the sheet, all within 2.4 Å of the cell's middle, and relaxed 7 ways through, of which 3 had their minima relaxed in DFT. The minima and tops given here were then relaxed in r²SCAN+rVV10, with every atom free and the cell fixed, the tops by a climbing elastic band. The atom was also dropped on any of the usual sites that those lacked in r²SCAN+rVV10 itself. The path is the lowest over all those hops, which may be joined through copies by symmetry. Hops that looked far lower than the highest weren't climbed. No path was tried on which the atom stays behind in place of one of the sheet's, so a lower route may exist. The landings and the path were chosen on the coarser k-mesh. In choosing the deepest minimum, one more within 0.15 eV of the lowest was also compared on the finer one.", "lab_check": "The barriers are unchecked, as we found no measured one for a metal's passage through a known opening. Against related measurements, mostly on supported sheets or bulk crystals, r²SCAN+rVV10 missed two of our marks. Taking a top under the free atom's energy plus 0.3 eV as passable, it gave 4 of 5 reported outcomes (3 of them inferred with DFT's help), but not the only one that was blocked, Au at bilayer silica. For K on graphene it gave a binding 46% (0.46 eV) stronger, and a height just over 7% lower, than those on graphite, against marks of 25% and 7%. It met our marks on 6 bond lengths in graphene's holes (1.2% off on average; 4 are EXAFS fits of N-doped carbon powders) and on adatoms' sites and magnetism (5 of 6 right, but not Co's site).", "known_errors": "The search can miss a lower path or minimum. A second one, with other random starts and twice the effort, moved 5 of 58 random cases' barriers by over 0.1 eV: one down by 0.4 eV (53%), and four up by 8 to 14%. Another learned potential led DFT to a barrier over 0.1 eV lower in 2 of 27 (by 4 to 5%), and to such a deeper minimum in 1 of 28 (by 7% of its binding). Cells about twice as large moved 10 barriers by 0.05 eV on average (1.5% of their mean, but 45% of the smallest), and their binding energies by up to 7%, though the cases that depend most on the k-mesh weren't among them. In 4 cases VASP, on the same structures, differed by up to 0.02 eV in the barrier (at most 8%) and up to 0.13 eV in the binding energy (29% of that one).", "definitions": "A minimum counts if the guest has pulled none of the sheet's atoms from its place, or else only where no other was found. A landing is the lowest such one that an atom dropped from that side relaxed into, which can lie within the sheet, or at which the proposed paths stopped at over 2.0 Å from the middle on that side, if the way from there has the same top. A barrier is the path's top over that landing, so it leaves out the energy to get away again afterwards. The binding energy is the free atom's and the empty sheet's, less that of the deepest minimum that counts, which needn't lie on the path. A height is over the sheet's middle plane, as that lies about the atom. The solid metal is hcp Cd. An atom is out of its place if it has lost over half of its bonds or, except at a landing, if the guest has taken its site. Such exchanges weren't searched for, and can lie much deeper.", "doubts": ["Some of these results are doubtful; see the notes after them."], "empty_sheet": {"cell": "Sn16S32", "unstrained_lattice_constant_A": 3.655, "faces_are_alike": true, "widest_straight_channel_radius_to_the_nuclei_A": 1.21, "cell_moment_muB": {"r²SCAN+rVV10": 0.0, "HSE06+rVV10": 0.0, "rev-vdW-DF2": 0.0, "RPBE": 0.0}, "highest_filled_and_lowest_empty_level_from_the_upper_vacuum_eV": {"r²SCAN+rVV10": [-7.16, -5.14], "HSE06+rVV10": [-7.49, -4.97]}}, "free_atom_moment_muB": {"r²SCAN+rVV10": 0.0, "HSE06+rVV10": 0.0, "rev-vdW-DF2": 0.0, "RPBE": 0.0}, "energies": {"barrier_from_above_eV": {"r²SCAN+rVV10": 2.26, "HSE06+rVV10": 2.14, "rev-vdW-DF2": 2.02, "RPBE": 2.06}, "binding_energy_eV": {"r²SCAN+rVV10": 0.27, "HSE06+rVV10": 0.25, "rev-vdW-DF2": 0.05, "RPBE": -0.62}, "top_over_the_free_atom_eV": {"r²SCAN+rVV10": 2.03, "HSE06+rVV10": 2.04, "rev-vdW-DF2": 1.87, "RPBE": 2.46}, "top_over_the_deepest_minimum_eV": {"r²SCAN+rVV10": 2.3, "HSE06+rVV10": 2.29, "rev-vdW-DF2": 1.92, "RPBE": 1.85}, "deepest_minimum_over_the_solid_metal_eV": {"r²SCAN+rVV10": 1.06}, "top_over_the_solid_metal_eV": {"r²SCAN+rVV10": 3.36}}, "rates": {"about": "log₁₀ of the passages a second of an atom at the upper landing, by Arrhenius's law with an assumed, and not calculated, attempt frequency of 10¹³ per second. It leaves out getting away on the far side, and the atom's leaving by easier ways.", "at_100_C": {"r²SCAN+rVV10": -17.5, "HSE06+rVV10": -15.9, "rev-vdW-DF2": -14.3, "RPBE": -14.8, "spread_in_decades": 3.2}, "at_400_C": {"r²SCAN+rVV10": -3.9, "HSE06+rVV10": -3.0, "rev-vdW-DF2": -2.1, "RPBE": -2.4, "spread_in_decades": 1.8}}, "landing_from_above": {"nearest_neighbours_A": {"S": [2.72, 2.72, 2.72]}, "guest_hirshfeld_moment_muB": 0.0, "guest_bader_charge_e": 0.56, "largest_move_of_a_sheet_atom_A": 0.09, "cell_moment_muB": {"r²SCAN+rVV10": 0.0, "HSE06+rVV10": 0.0, "rev-vdW-DF2": 0.0, "RPBE": 0.0}, "highest_filled_and_lowest_empty_level_from_the_upper_vacuum_eV": {"r²SCAN+rVV10": [-5.42, -4.75], "HSE06+rVV10": [-5.44, -4.57]}}, "top_of_the_path": {"nearest_neighbours_A": {"S": [2.37, 2.4, 2.69]}, "guest_hirshfeld_moment_muB": 0.0, "guest_bader_charge_e": 0.89, "sheet_bonds_opened": ["S–Sn from 2.57 to 4.34 Å", "S–Sn from 2.57 to 3.96 Å", "S–Sn from 2.57 to 3.59 Å", "S–Sn from 2.57 to 3.80 Å"], "largest_move_of_a_sheet_atom_A": 1.85, "cell_moment_muB": {"r²SCAN+rVV10": 0.0, "HSE06+rVV10": 0.0, "rev-vdW-DF2": 0.0, "RPBE": 0.0}, "highest_filled_and_lowest_empty_level_from_the_upper_vacuum_eV": {"r²SCAN+rVV10": [-5.43, -4.89], "HSE06+rVV10": [-5.58, -4.75]}, "energy_of_bending_the_sheet_alone_eV": 5.03}, "lower_minimum_with_an_atom_of_the_sheet_out_of_its_place": {"under_the_deepest_that_counts_eV": 0.91, "from_the_axis_A": 1.83, "nearest_neighbours_A": {"S": [2.52, 2.52, 2.52]}, "sheet_bonds_opened": ["S–Sn from 2.57 to 4.99 Å", "S–Sn from 2.57 to 5.00 Å", "S–Sn from 2.57 to 5.00 Å"]}, "structures": {"about": "Cartesian positions in Å, from r²SCAN+rVV10, of the guest and of 24 of the sheet's atoms about its way.", "cell": [[14.62, 0.0, 0.0], [-7.31, 12.662, 0.0], [0.0, 0.0, 17.0]], "empty": ["Sn -0.91 1.58 0.00", "S 0.91 0.53 1.46", "S -0.91 -0.53 -1.46", "Sn -2.74 4.75 0.00", "S -0.91 3.69 1.46", "S -2.74 2.64 -1.46", "Sn 0.91 -1.58 0.00", "S 2.74 -2.64 1.46", "S 0.91 -3.69 -1.46", "Sn 2.74 1.58 0.00", "S 4.57 0.53 1.46", "S 2.74 -0.53 -1.46", "Sn 0.91 4.75 0.00", "S 2.74 3.69 1.46", "S 0.91 2.64 -1.46", "S -4.57 -2.64 1.46", "Sn -4.57 1.58 0.00", "S -2.74 0.53 1.46", "S -4.57 -0.53 -1.46", "S -4.57 3.69 1.46", "Sn -0.91 -4.75 0.00", "Sn -2.74 -1.58 0.00", "S -0.91 -2.64 1.46", "S -2.74 -3.69 -1.46"], "landing_from_above": ["Cd -0.91 -0.53 3.19", "Sn -0.91 1.62 0.02", "S 0.94 0.55 1.52", "S -0.91 -0.53 -1.38", "Sn -2.75 4.75 0.00", "S -0.91 3.70 1.49", "S -2.70 2.65 -1.46", "Sn 0.95 -1.60 0.02", "S 2.75 -2.64 1.49", "S 0.94 -3.66 -1.46", "Sn 2.78 1.60 -0.04", "S 4.60 0.53 1.45", "S 2.73 -0.57 -1.46", "Sn 0.92 4.75 0.01", "S 2.76 3.72 1.45", "S 0.87 2.65 -1.46", "S -4.57 -2.64 1.49", "Sn -4.60 1.60 -0.05", "S -2.77 0.55 1.52", "S -4.56 -0.57 -1.47", "S -4.59 3.72 1.45", "Sn -0.91 -4.79 -0.04", "Sn -2.77 -1.60 0.02", "S -0.91 -2.67 1.52", "S -2.77 -3.66 -1.46"], "top_of_the_path": ["Cd -0.86 0.94 1.94", "Sn -0.97 1.90 -1.15", "S 1.46 0.50 2.16", "S -0.78 -0.44 -0.84", "Sn -2.83 4.83 -0.31", "S -0.91 3.40 0.88", "S -3.07 2.74 -1.92", "Sn 1.04 -2.09 1.77", "S 3.48 -2.92 1.85", "S 0.89 -3.30 -0.72", "Sn 2.83 1.45 0.09", "S 4.72 0.55 1.49", "S 2.72 -0.54 -1.26", "Sn 0.98 4.77 -0.42", "S 2.60 3.66 1.23", "S 1.14 2.67 -1.95", "S -4.77 -2.71 1.39", "Sn -4.67 1.60 -0.03", "S -3.21 0.43 1.78", "S -4.47 -0.48 -1.47", "S -4.49 3.72 1.31", "Sn -0.96 -4.69 0.26", "Sn -2.84 -1.57 0.21", "S -1.57 -2.84 1.95", "S -2.64 -3.58 -1.38"]}, "notes_on_the_results": {"doubts": ["The finer k-mesh moved r²SCAN+rVV10's binding energy from 0.47 to 0.27 eV, so it probably depends on the cell's size too."]}, "run_times": ["relaxation with r²SCAN+rVV10 in our DFT code (3 atoms): 7 s on 8 vCPUs (AMD EPYC).", "starting structures, relaxed by the learned potential PET-MAD-S 1.6 (48 atoms): 23 s on 4 vCPUs (AMD EPYC).", "r²SCAN+rVV10 relaxations in our DFT code, with searches for lower electronic states, 11 runs (48 to 49 atoms): 19 to 239 s each on 16 vCPUs (AMD EPYC, Intel Xeon).", "a search for resting places and paths, by the learned potential PET-MAD-S 1.6 (49 atoms): 468 s on 8 vCPUs (Intel Xeon).", "r²SCAN+rVV10 climbing elastic band in our DFT code, with a search for lower electronic states at its top, 4 runs (49 atoms): 101 to 402 s each on 16 vCPUs (AMD EPYC, Intel Xeon).", "single points in our DFT code, with searches for lower electronic states, by r²SCAN+rVV10, rev-vdW-DF2, RPBE, 5 runs (1 to 49 atoms): 16 to 685 s each on 16 vCPUs (AMD EPYC, Intel Xeon).", "HSE06+rVV10 single point in our DFT code, started from r²SCAN+rVV10's, with searches for lower electronic states, 4 runs (1 to 49 atoms): 13 to 19 s each on one H100.", "single points in our DFT code, with searches for lower electronic states, by r²SCAN+rVV10 (48 atoms): 137 s on 16 vCPUs (AMD EPYC).", "HSE06+rVV10 single point in our DFT code, started from r²SCAN+rVV10's, with searches for lower electronic states (48 atoms): 19 s on one H200.", "r²SCAN+rVV10 relaxation of the solid metal in our DFT code (2 atoms): 7 s on 8 vCPUs (AMD EPYC)."]}